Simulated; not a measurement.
{"formula": "Sr3MnSnO7", "space_group": "I4mm", "property": "effective masses", "method": {"name": "r²SCAN+U without spin–orbit coupling or phonons, as the bare bands' conductivity masses, averaged over each edge's carriers at 300 K", "program": "The DFT code and BoltzTraP2 26.3.1"}, "notes": ["A carrier's mass is the harmonic mean over directions.", "The distance to the next band is the least at one k-point, among the states within 0.1 eV of the edge.", "The moments are held in their order, which a real crystal may have lost at 300 K. Another order, even of nearly the same energy, can halve or double a heavy mass.", "Values are capped at 50 mₑ. A heavier mass is only rough, and the interpolation's noise can make it far too light.", "These masses can depend strongly on the U, and with the same U two codes differed by a quarter in one of our tests. Real carriers in such a crystal may hop as small polarons, which are left out.", "The remaining notes are on the crystal's structure and ground state.", "In our tests on oxides, the gap in r²SCAN with a U missed measured ones by 0.5 eV on average, and was about as often too wide as too narrow.", "r²SCAN+U can choose the wrong magnetic order, or give one to a crystal that really has none."], "caution": "Some of these results are doubtful; see the notes after them.", "structure": {"cell": {"a": 3.942, "c": 20.384}, "sites": [["Sr", "2a", 0, 0, 0], ["Sr", "2a", 0, 0, 0.1751], ["Sr", "2a", 0, 0, 0.3698], ["Mn", "2a", 0, 0, 0.5825], ["Sn", "2a", 0, 0, 0.7781], ["O", "2a", 0, 0, 0.4907], ["O", "2a", 0, 0, 0.6758], ["O", "2a", 0, 0, 0.8802], ["O", "4b", 0, 0.5, 0.0842], ["O", "4b", 0, 0.5, 0.277]], "relaxed_in": "r²SCAN+U (U = 1.7 eV on Mn)", "starting_structure": "a calculated one, made by putting other elements into a structure from the Materials Project or the Crystallography Open Database and relaxing it with the learned potential PET-OMat"}, "values": {"electron_mass_mₑ": 0.43, "electron_masses_by_direction_mₑ": {"in the ab plane": 0.28, "along c": "over 50"}, "electron_density_of_states_mass_mₑ": 1.1, "effective_density_of_conduction_states_at_300_K_per_cm3": 2.9e+19, "distance_to_the_next_conduction_band_of_its_spin_eV": 1.29, "hole_mass_mₑ": 3.1, "hole_masses_by_direction_mₑ": {"in the ab plane": 4.2, "along c": 2.0}, "hole_density_of_states_mass_mₑ": 4.8, "effective_density_of_valence_states_at_300_K_per_cm3": 2.6e+20, "distance_to_the_next_valence_band_of_its_spin_eV": 0.0}, "ground_state": {"method": "r²SCAN+U", "program": "dft", "energy_above_hull_meV_per_atom": 47, "magnetic_order": "antiferromagnetic"}, "notes_on_the_results": {"notes": ["Electrons: 0.28 mₑ in the ab plane and over 70000 along c, with a harmonic mean of 0.43. Their density-of-states mass, with all bands and valleys, is 1.09 mₑ. At the edge's own wavevector, the next band of its spin lies 1.46 eV higher. Among the states within 0.1 eV of the edge, that vertical distance falls to about 1.29 eV.", "The gap of these bands, 0.72 eV, is well under HSE06's, 1.80, but HSE06 can overstate the gaps of such compounds, so either may be the nearer.", "The magnetic cell is twice as large as the crystal's primitive cell. That folds the bands, so the next band can be the same one, brought from another wavevector."], "on_the_method": {"known_error": "We have no test on magnets or on bands as narrow as its holes', whose masses depend strongly on the functional and the U, and whose real carriers often hop as small polarons."}}, "run_times": {"this_property": ["r²SCAN+U single point with band energies, 7 runs (24 atoms, 400 k-points, spin-polarised): from 75 s (bands at 1 k-point) to 3.0 min (bands at 320 k-points) on 16 vCPUs (AMD EPYC), summing to 16 min.", "BoltzTraP2, band interpolation and Boltzmann transport (24 atoms, 18 bands, 751 irreducible k-points): 30 s on 4 vCPUs (AMD EPYC).", "Together these used 4.2 vCPU-hours."]}}